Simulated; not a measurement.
{"formula": "Mn2PdO6", "space_group": "C2/m", "property": "electric field gradients and quadrupole couplings", "method": {"name": "r²SCAN+U+rVV10 (U = 1.7 eV on Mn)", "program": "dft", "known_error": "In our tests on 74 crystals, none a known magnet or with a U, 83 quadrupole couplings lay typically 10% from the measured ones, but small ones can be far off, and in four salts with nearly degenerate d orbitals Fe's Mössbauer splittings were mostly 1.6 to 3 times too large."}, "notes": ["The gradients are for atoms at rest. Vzz is the tensor's principal value of largest size. A coupling is the size of eQVzz/h, for the isotope's tabulated quadrupole moment Q (Stone, IAEA, INDC(NDS)-0833, 2021). A site's number counts its element's sites in the structure's order.", "The gradients are those of the magnetic state, whose order, uneven filling of the orbitals or slight distortion can give a site a gradient or an asymmetry that the structure's symmetry forbids. Where it makes a site's atoms differ, the largest is given. An NQR line leaves out the hyperfine field of that order, which would split it.", "The remaining notes are on the crystal's structure and ground state.", "In our tests on oxides, the gap in r²SCAN with a U missed measured ones by 0.5 eV on average, and was about as often too wide as too narrow.", "r²SCAN+U+rVV10 can choose the wrong magnetic order, or give one to a crystal that really has none."], "caution": "Some of these results are doubtful; see the notes after them.", "values": {"sites": {"Mn": {"Vzz_1e21_V_per_m2": 2.25, "asymmetry": 0.17, "Vzz_axis": "at 67° to its shortest bond (to O)", "isotope": "55Mn", "quadrupole_coupling_size_MHz": 17.9, "highest_NQR_line_MHz": 5.35}, "Pd": {"Vzz_1e21_V_per_m2": null}, "O1": {"Vzz_1e21_V_per_m2": 5.68, "asymmetry": 0.97, "isotope": "17O", "quadrupole_coupling_size_MHz": 3.52, "highest_NQR_line_MHz": 0.934}, "O2": {"Vzz_1e21_V_per_m2": -3.56, "asymmetry": 0.1, "isotope": "17O", "quadrupole_coupling_size_MHz": 2.2, "highest_NQR_line_MHz": 0.659}, "O3": {"Vzz_1e21_V_per_m2": -6.79, "asymmetry": 0.27, "isotope": "17O", "quadrupole_coupling_size_MHz": 4.2, "highest_NQR_line_MHz": 1.24}}}, "structure": {"cell": {"a": 12.155, "b": 2.918, "c": 5.533, "beta": 98.15}, "sites": [["Mn", "4i", 0.331, 0, 0.6625], ["Pd", "2a", 0, 0, 0], ["O", "4i", 0.1646, 0, 0.1114], ["O", "4i", 0.1748, 0, 0.5642], ["O", "4i", 0.4887, 0, 0.7531]], "relaxed_in": "r²SCAN+U+rVV10 (U = 1.7 eV on Mn)", "starting_structure": "a calculated one from the Alexandria database"}, "ground_state": {"method": "r²SCAN+U+rVV10", "program": "dft", "energy_above_hull_meV_per_atom": 75, "magnetic_order": "antiferromagnetic"}, "notes_on_the_results": {"notes": ["In 10²¹ V/m², Vzz comes out as −3.44 (asymmetry 0.42) at Pd. That isn't given as a value, since it's what is left of large parts that cancel, on which our codes have disagreed.", "By Löwdin's projections, Mn's d orbitals hold 4.96 electrons, and dxy + dx²−y² − (dxz + dyz)/2 − dz² is −0.04, with z along the axis of Vzz. These counts move charge from anions to cations, so they compare only between sites with like neighbours, and to about 0.03 electron. A positive imbalance makes Vzz more positive, but uneven p orbitals, which aren't counted, often outweigh it.", "Where the asymmetry is near 1, Vzz's sign and axis say little."]}, "run_times": {"this_property": ["r²SCAN+U+rVV10 single point with electric field gradients (18 atoms, 240 k-points, spin-polarised): 36 s on 16 vCPUs (AMD EPYC).", "r²SCAN+U+rVV10 single point (18 atoms, 240 k-points, spin-polarised): 28 s on 16 vCPUs (AMD EPYC).", "Together these used 17 vCPU-minutes."]}}